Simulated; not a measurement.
{"formula": "ZrO2", "space_group": "P4_2/nmc", "property": "a dopant's or impurity's charge states, levels and formation energy", "of": {"defect": "Gd on Zr's site"}, "series": ["Guests on Zr's site in ZrO2 (P4_2/nmc)", "Gd on Zr's site in different crystals"], "results": {"r²SCAN": {"method": {"name": "r²SCAN supercell at one k-point, searched from several starting structures in PBEsol, corrected for its size, and set against HSE06's band edges, with the energies of the states that are stable or nearly so from a larger supercell of 144 atoms, with the 4f electrons of Gd held in the core, as many as Gd³⁺ has", "program": "VASP 6.6.1 for the supercells and the alignment of the band edges, and our DFT code for the host's permittivities, gap in HSE06 and competing phases, with our own scripts for the search, the relaxations and the size correction", "known_error": "As it's run here, 23 levels of single acceptors were 0.20 eV from measured ones on average, or 48% of their mean depth, and mostly too deep. It gave no value for 1 more, which may be the harder ones. The tests of the method as it's run here weren't blind: the calculation, and our rules for which values count, were refined after results on those cases had been seen, though nothing was fitted to them. With earlier builds and no larger supercell, a blind test missed our pass mark on 15 acceptors, whose depths were 0.20 eV from measured ones on average (75% of the mean depth), and mostly too large. Any level at which the 4f shell of Gd gains or loses an electron is missing, and so is any charge that needs one. Formation energies were checked only for 8 interstitial 3d metals in Si, and were 0.43 eV (16%) from measured ones on average, and mostly too low.", "formation_energies": "They are VASP's, all raised by 0.27 eV, which is our DFT code's difference from it on single points at a charge of −1, each with its own elements. That is because VASP's PAW files here are lighter."}, "values": {"host_band_gap_in_HSE06_eV": 5.71, "stable_charges": [1, -1], "transition_levels": [{"charges": "+1/-1", "above_valence_band_eV": 1.36, "below_conduction_band_eV": 4.35}], "formation_energy_with_fermi_level_at_valence_band_top_eV": {"+1": 0.13, "-1": 2.85}, "formation_energy_with_fermi_level_in_mid_gap_eV": 0.0, "growth_for_these_energies": {"favours_the_defect": "most", "chemical_potentials_from_elements_at_0_K_eV": {"Gd": -7.97, "Zr": -8.96}, "in_equilibrium_with": ["O₂ gas at 1000 K and 1 bar", "solid Gd₄Zr₃O₁₂ (structure by analogy)"]}, "further_charges_may_be_stable": true}, "bader_charges": {"method": "Bader's partition of r²SCAN's density in our DFT code, on VASP's structures and spins, in units of e. They are usually much smaller than formal charges.", "by_the_cell's_charge": {"+1": {"guest": 2.23, "atom_that_it_replaces": 2.7, "nearest_neighbours": [{"element": "O", "count": 8, "mean_charge": -1.28, "in_the_perfect_crystal": -1.35}]}, "−1": {"guest": 2.21, "atom_that_it_replaces": 2.7, "nearest_neighbours": [{"element": "O", "count": 8, "mean_charge": -1.37, "in_the_perfect_crystal": -1.35}]}}}, "second_code": {"method": "Our DFT code repeated the stable states in r²SCAN as single points on VASP's structures and spins, with its own PAW files and its own energies of the elements. It then searched each for a lower electronic state, with the spin free and the atoms held. The structures, the band edges, any change in a larger supercell and any hydrogen-like estimate are taken from the first calculation, so those aren't checked.", "levels_above_valence_band": {"(+1/−1)": {"VASP_eV": 1.36, "dft_eV": 1.38, "difference_as_percent_of_the_gap": 0.4}}, "formation_energy_from_the_elements_in_mid_gap": {"VASP_eV": 0.71, "dft_eV": 0.99, "difference_as_percent": 38.2}, "search_by_charge": {"+1": "It found no state more than 0.05 eV lower.", "−1": "It found no state more than 0.05 eV lower."}}}, "HSE06": {"method": {"name": "HSE06 supercell at one k-point, with the atoms relaxed from where r²SCAN left them after a search in PBEsol, and corrected for its size, with r²SCAN's changes of energy in a larger supercell of 144 atoms, with the 4f electrons of Gd held in the core, as many as Gd³⁺ has", "program": "Our DFT code, after the semilocal runs in VASP 6.6.1, with our own scripts for the search, the relaxations and the size correction", "known_error": "As it's run here, 22 levels of single acceptors were 0.12 eV from measured ones on average, or 29% of their mean depth. It gave no value for 2 more, which may be the harder ones. The tests of the method as it's run here weren't blind: the calculation, and our rules for which values count, were refined after results on those cases had been seen, though nothing was fitted to them. Any level at which the 4f shell of Gd gains or loses an electron is missing, and so is any charge that needs one."}, "values": {"host_band_gap_eV": 5.71, "stable_charges": [1, -1], "transition_levels": [{"charges": "+1/-1", "above_valence_band_eV": 1.5, "below_conduction_band_eV": 4.21}], "further_charges_may_be_stable": true}}, "DD-RSH-CAM": {"method": {"name": "DD-RSH-CAM supercell at one k-point, with the atoms relaxed from where r²SCAN left them after a search in PBEsol, and corrected for its size, with r²SCAN's changes of energy in a larger supercell of 144 atoms, with the 4f electrons of Gd held in the core, as many as Gd³⁺ has", "program": "Our DFT code, after the semilocal runs in VASP 6.6.1, with our own scripts for the search, the relaxations and the size correction", "known_error": "As it's run here, 20 levels of single acceptors were 0.53 eV from measured ones on average, or 122% of their mean depth, and mostly too deep. We count that as a miss. It gave no value for 4 more, which may be the harder ones. The tests of the method as it's run here weren't blind: the calculation, and our rules for which values count, were refined after results on those cases had been seen, though nothing was fitted to them. Any level at which the 4f shell of Gd gains or loses an electron is missing, and so is any charge that needs one."}, "values": {"host_band_gap_eV": 6.64, "stable_charges": [1, -1], "transition_levels": [{"charges": "+1/-1", "above_valence_band_eV": 2.14, "below_conduction_band_eV": 4.49}], "further_charges_may_be_stable": true}}}, "formation_energy_from_the_elements_in_mid_gap": {"about": "The guest comes from its element at 0 K, and any atom that it replaces returns to its own, so no compound limits their chemical potentials. The Fermi level is in the middle of HSE06's gap, and each method has its own lowest charge there. The elements have r²SCAN's structures and magnetic orders in each method, but for weak moments and moves worth under 0.05 eV, and any change that r²SCAN found in a larger supercell is added in each. Unless it's noted otherwise, the r²SCAN and rev-vdW-DF2 values are VASP's, shifted by our DFT code's difference from it on single points in r²SCAN. The HSE06 value comes from the same code and supercells as its levels, with no dispersion forces. The rev-vdW-DF2 value comes from single points in VASP on r²SCAN's structures and spins, at each charge within 0.5 eV of the lowest in r²SCAN. HSE06's and rev-vdW-DF2's formation energies haven't been checked against measurements. HSE06's value rests on elemental Zr, and a hybrid is poorly suited to a metal with partly filled d bands. The shift of VASP's values is 0.27 eV upwards. The 4f electrons of Gd are held in the core, in the metal too, which may move all these values alike by some tenths of an eV.", "r²SCAN": {"program": "VASP, shifted towards our DFT code", "charge": -1, "energy_eV": 0.99}, "HSE06": {"program": "our DFT code", "charge": -1, "energy_eV": 0.99, "by_charge_with_fermi_level_at_valence_band_top_eV": {"+1": 0.85, "−1": 3.85}}, "rev-vdW-DF2": {"program": "VASP, shifted towards our DFT code", "charge": -1, "energy_eV": 0.86}, "agreement": {"on_the_sign": "they agree", "spread_eV": 0.13, "spread_as_percent_of_the_mean_size": 14}}, "explaining_quantities": {"about": "These are for the first supercell, and the charges that came out stable, except those whose energy is only an estimate. Each functional relaxes from the last one's structure, and stops once it's predicted to gain under 8 meV more (16 in r²SCAN, after its first step), so distances may be a few hundredths of an Å off its own minimum, or still the last one's. One k-point can split bonds that should be equal, by as much as 6% for a soft centre in a narrow gap, and so a splitting of that size doesn't show a real distortion. A guest's move off its site may be false too. Orbitals are Kohn–Sham ones at the supercell's one k-point, which misses the band edges, and count from that functional's own valence-band top with no correction for the cell's charge, so they aren't transition levels. The nearest atoms needn't all be bonded.", "host_band_edges_on_r²SCAN's_structure_with_the_mean_potentials_aligned": {"r²SCAN": {"valence_band_top_eV": 0.0, "conduction_band_bottom_eV": 4.59}, "HSE06": {"valence_band_top_eV": -0.72, "conduction_band_bottom_eV": 4.99}}, "host_static_permittivity_in_r²SCAN_principal_values": [18.0, 76.2, 76.2], "r²SCAN": {"moments_and_shares": "within VASP's atomic spheres", "nearest_atoms_of_the_replaced_atom_Å": {"O": [2.08, 2.08, 2.08, 2.08, 2.39, 2.39, 2.39, 2.39]}, "by_charge": {"+1": {"no_atom_moved_in_this_functional": true, "nearest_atoms_Å": {"O": [2.22, 2.25, 2.27, 2.37, 2.42, 2.46, 2.46]}, "guest_off_its_site_Å": 0.09, "largest_move_of_a_host_atom_Å": 1.13, "the_cell's_moment_μB": 0, "highest_filled_orbital": {"eV": 0.02, "percent_on_the_guest": 0}, "lowest_empty_orbital": {"eV": 4.08, "percent_on_the_guest": 3}}, "-1": {"no_atom_moved_in_this_functional": true, "nearest_atoms_Å": {"O": [2.43, 2.43, 2.43, 2.43]}, "guest_off_its_site_Å": 0.0, "largest_move_of_a_host_atom_Å": 0.17, "the_cell's_moment_μB": 0, "highest_filled_orbital": {"eV": -0.05, "percent_on_the_guest": 0}, "lowest_empty_orbital": {"eV": 4.75, "percent_on_the_guest": 0}}}}, "HSE06": {"moments_and_shares": "Hirshfeld's and Voronoi's, in our DFT code", "nearest_atoms_of_the_replaced_atom_Å": {"O": [2.07, 2.07, 2.07, 2.07, 2.4, 2.4, 2.4, 2.4]}, "by_charge": {"+1": {"nearest_atoms_Å": {"O": [2.26, 2.27, 2.3, 2.38, 2.42, 2.46, 2.47]}, "guest_off_its_site_Å": 0.07, "largest_move_of_a_host_atom_Å": 1.11, "the_cell's_moment_μB": 0, "highest_filled_orbital": {"eV": -0.01, "percent_on_the_guest": 0}, "lowest_empty_orbital": {"eV": 5.75, "percent_on_the_guest": 2}}, "-1": {"nearest_atoms_Å": {"O": [2.26, 2.26, 2.26, 2.27, 2.45, 2.45, 2.45, 2.45]}, "guest_off_its_site_Å": 0.0, "largest_move_of_a_host_atom_Å": 0.2, "the_cell's_moment_μB": 0, "highest_filled_orbital": {"eV": -0.07, "percent_on_the_guest": 0}, "lowest_empty_orbital": {"eV": 5.89, "percent_on_the_guest": 0}}}}, "DD-RSH-CAM": {"moments_and_shares": "Hirshfeld's and Voronoi's, in our DFT code", "nearest_atoms_of_the_replaced_atom_Å": {"O": [2.06, 2.06, 2.06, 2.06, 2.41, 2.41, 2.41, 2.41]}, "by_charge": {"+1": {"nearest_atoms_Å": {"O": [2.25, 2.27, 2.27, 2.31, 2.39, 2.44, 2.47, 2.48]}, "guest_off_its_site_Å": 0.08, "largest_move_of_a_host_atom_Å": 1.11, "the_cell's_moment_μB": 0, "highest_filled_orbital": {"eV": -0.02, "percent_on_the_guest": 0}, "lowest_empty_orbital": {"eV": 6.74, "percent_on_the_guest": 2}}, "-1": {"nearest_atoms_Å": {"O": [2.26, 2.26, 2.26, 2.26, 2.45, 2.45, 2.45, 2.45]}, "guest_off_its_site_Å": 0.0, "largest_move_of_a_host_atom_Å": 0.2, "the_cell's_moment_μB": 0, "highest_filled_orbital": {"eV": -0.07, "percent_on_the_guest": 0}, "lowest_empty_orbital": {"eV": 6.83, "percent_on_the_guest": 0}}}}}, "structure": {"host": {"relaxed_in": "r²SCAN", "relaxed_by": "our DFT code", "origin_choice": 2, "cell": {"a": 3.601, "c": 5.227}, "sites": [["Zr", "2a", 0.75, 0.25, 0.75], ["O", "4d", 0.25, 0.25, 0.0532]], "starting_structure": "a calculated one from the Materials Project"}, "defect_in_r²SCAN": {"supercell_vectors_Å": [[3.601, 7.202, -5.227], [3.601, 7.202, 5.227], [7.202, -3.601, -5.227]], "the_16_nearest_atoms_from_the_guest_by_charge_Å": {"+1": [["O", -0.07, 1.91, 1.13], ["O", 1.88, 0.04, -1.22], ["O", -0.1, -1.94, 1.15], ["O", -1.98, -0.01, -1.1], ["O", 1.84, -0.07, 1.49], ["O", -0.06, -1.83, -1.58], ["O", -0.03, 1.9, -1.56], ["O", -1.92, 0.04, 1.55], ["O", -2.01, 0.02, -2.58], ["Zr", 1.73, 1.72, 2.56], ["Zr", 1.72, -1.66, -2.64], ["Zr", 3.57, -0.03, -0.02], ["Zr", -0.09, -3.58, -0.05], ["Zr", -0.03, 3.63, -0.02], ["Zr", 1.76, -1.86, 2.59], ["Zr", -1.86, -1.78, 2.59]], "-1": [["O", 0.0, 1.92, 1.15], ["O", -1.92, 0.0, -1.15], ["O", 0.0, -1.92, 1.15], ["O", 1.92, 0.0, -1.15], ["O", 1.84, -0.01, 1.58], ["O", 0.0, 1.84, -1.58], ["O", -0.01, -1.84, -1.58], ["O", -1.84, 0.0, 1.58], ["Zr", 0.01, 3.6, -0.01], ["Zr", -3.6, 0.01, 0.01], ["Zr", -0.01, -3.6, -0.01], ["Zr", 3.6, -0.01, 0.01], ["Zr", 1.8, -1.78, -2.62], ["Zr", 1.78, 1.8, 2.62], ["Zr", -1.8, 1.78, -2.62], ["Zr", -1.78, -1.81, 2.63]]}}}, "notes": {"on all the methods": ["Charges from +1 to −1 were calculated, in a supercell of 60 atoms whose images lie 9.6 Å apart. There, at one mean-value k-point, away from Γ, VASP relaxed 41 defect structures with PBEsol, and then, with r²SCAN, the best at each charge that the defect held. A relaxation stops, often at its first step in the second functional, once it is predicted to gain under 4 meV more in the first or 8 meV in the second (16 after its first step), and that gain is counted. One that runs out of steps may have up to 50 meV left. The size correction (after Kumagai and Oba) uses a static permittivity of 18 to 76 by axis. Of the structures in PBEsol, 16 began from random distortions, at charges of +1 and −1, and nine of these came to no usable end. Where PBEsol left other forms near the best there, the lowest few were relaxed in r²SCAN too. Next, one in PBEsol began from the best structure of a nearby charge. Last, at +1, nine in PBEsol began with two of the host's O atoms joined, which led to a lower state at a charge of +1. That stage, with its finds carried to nearby charges, lowered the first supercell's own state by 0.59 eV at +1.", "The 4f electrons of Gd are held in the core, so any band edge, level or trapping that they would bring is left out.", "The search didn't go past a charge of +1, at which two O are bonded to each other. Such a state can often take a further hole, so a higher charge may be stable.", "This Gd has no valence electron left to give once the defect's charge is −1, so at +1 the further holes are on the host's atoms.", "Only the nearest neighbours are listed, so longer bonds may be left out.", "Every value leaves out spin–orbit coupling, which in r²SCAN hardly changes the host's gap.", "The host was relaxed with its symmetry kept. On a coarser k-mesh that both codes took, VASP's gap with the supercell's PAW files differs from our DFT code's in HSE06 by +0.002 eV (+0.0%), and in DD-RSH-CAM by +0.007 eV (+0.1%).", "DD-RSH-CAM's share of exact exchange comes from the electronic permittivity in r²SCAN, and wasn't made self-consistent. Fitted to the screening in the random-phase approximation on r²SCAN's bands, its inverse range is 1.49 Å⁻¹.", "The search can still miss a lower structure. In 91 settled defects of a random sample, twelve further random starting structures at each charge that they held lowered the least energy at some Fermi level by over 0.1 eV in 11, in r²SCAN's first supercell. The median of those falls was 0.4 eV (17% of the gap), and the largest 1.9 eV. Counting unstable charges too, 27 of 424 states fell by over 0.1 eV. This record's values include no such further random structures.", "To scale any error here, 0.1 eV is 1.8% of this crystal's gap in HSE06. The tests and other runs of ours that the methods' notes cite mostly used earlier builds of the programs."], "on r²SCAN": ["Aligned by the mean electrostatic potential, HSE06's valence-band top lies 0.72 eV below r²SCAN's, and its conduction-band bottom 0.40 eV above r²SCAN's, whose gap is 4.59 eV with the supercell's settings. Unless it is said below, a deep level stays put while those edges move, so its depth changes by that edge's shift.", "With r²SCAN, VASP also relaxed the states that are stable or nearly so in a larger supercell, of 144 atoms whose images lie 12.7 Å apart, and corrected them likewise. That changed their energies by −0.09 eV at +1 and +0.03 eV at −1. The results include those changes, while the structures are the first cell's. Any other charge takes the change of the nearest one that was repeated. Counting from the valence-band top, the first cell alone gave (+1/−1) at 1.30 eV.", "The level (+1/−1) takes more than one electron at once (negative U), and there the charge 0 lies 0.56 eV higher with its hole self-trapped (and its self-interaction taken out).", "At a charge of +1, it has 8 O at 2.22 to 2.46 Å, where Zr had 8 O at 2.07 to 2.40 Å, and one O atom has moved 1.1 Å towards the defect's site, and two O have formed a bond of 1.48 Å.", "These further numbers aren't settled. The distortion that traps the hole costs 1.43 eV, so that its light would peak at 3.48 eV.", "With the Fermi level at the valence-band top, the formation energy is 2.05 eV at a charge of 0. By these runs that charge is never stable.", "O₂ is taken as no richer than at 1000 K and 1 bar, and all else is at 0 K. With the Fermi level less than 2.86 eV below the conduction-band bottom its energy is below zero, so it would form until it had pushed the Fermi level back.", "HSE06 often makes so wide a gap too narrow, by a few tenths of an eV or, in the widest, by over 2 eV, so levels may lie further from one edge or both than is given, and one just inside the true gap may be missed. The edges' error also passes into the formation energies of charged states, and of those with a shallow or localised carrier.", "The chemical potentials rest on energies at 0 K in r²SCAN, by our DFT code, of the elements, the host and any competing phases, each relaxed within its symmetry and searched for lower magnetic states in small cells. Those phases were picked from lists of known and predicted crystals by earlier calculations and learned potentials' estimates, so one may have been missed. Unmeasured cells that seem to be only the host with a little of the guest weren't counted.", "The potentials depend on a compound of which our lists have no measured structure. If it isn't really so stable, the defect would usually cost less.", "In our DFT code's runs too the 4f electrons of Gd were held in the core, which can put a potential that is counted from the metal some tenths of an eV off.", "Between the charges +1 and −1 this Gd's Bader charge changes by only 0.02 e, so the carriers that make that difference probably lie mostly on the host's atoms."], "on HSE06": ["Our DFT code then relaxed the perfect cell and three of the defect's structures in HSE06, on the same lattice. The perfect cell's atoms moved by up to 0.02 Å, which gained 0.02 eV, and the defect's structures were given the same moves beforehand. The valence-band top and the gap of 5.71 eV are HSE06's by our DFT code for the crystal's own cell, whose atoms were relaxed likewise, but on a k-mesh and with its symmetry kept. That hardly changed the gap.", "At each structure's end our DFT code searched for a lower electronic state, with the net spin free. The atoms were held in that search, so it can miss a state that is lower only once they have moved. For the states that count it found none more than 0.03 eV lower.", "With r²SCAN, VASP also relaxed the states that are stable or nearly so in a larger supercell, of 144 atoms whose images lie 12.7 Å apart, and corrected them likewise. That changed their energies by −0.09 eV at +1 and +0.03 eV at −1. HSE06 wasn't run in that cell, and its energies at those charges are given the same changes. Any other charge takes the change of the nearest one that was repeated.", "As the Fermi level rises through the gap, the defect's charge goes from +1 to −1. (+1/−1) lies 1.50 eV above the valence-band top and 4.21 eV below the conduction-band bottom. It takes more than one electron at once (negative U), and there the charge 0 lies 0.77 eV higher.", "Counting from the valence-band top, the study from r²SCAN's energies, in the same gap, has (+1/−1) at 1.36 eV.", "At a charge of −1, it has 8 O at 2.26 to 2.45 Å, where Zr had 8 O at 2.07 to 2.41 Å.", "The defect's own relaxation in HSE06 gained 0.08 eV at +1, 0.04 eV at 0 and 0.02 eV at −1.", "HSE06 often makes so wide a gap too narrow, by a few tenths of an eV or, in the widest, by over 2 eV, so levels may lie further from one edge or both than is given, and one just inside the true gap may be missed."], "on DD-RSH-CAM": ["Our DFT code then relaxed the perfect cell and three of the defect's structures in DD-RSH-CAM, on the same lattice. The perfect cell's atoms moved by up to 0.03 Å, which gained 0.08 eV, and the defect's structures were given the same moves beforehand. The valence-band top and the gap of 6.64 eV are DD-RSH-CAM's by our DFT code for the crystal's own cell, whose atoms were relaxed likewise, but on a k-mesh and with its symmetry kept. That widened the gap by 0.03 eV. DD-RSH-CAM's share of exact exchange falls from 100% at short range to 20% at long range, which is the inverse of the crystal's electronic permittivity, and is half way between at 0.3 Å. Where a band edge is made of d levels whose shell isn't full, DD-RSH-CAM's gap can be far too wide: by 1 to 3 eV in the monoxides from MnO to NiO (Liu et al., 2020, J. Phys.: Condens. Matter 32, 015502). In our tests it is 0.7 eV too wide in TiO₂, whose shell is empty, and in LiCoO₂, whose cobalt has no moment, it is 6.5 eV where HSE06 gives 4.2.", "At each structure's end our DFT code searched for a lower electronic state, with the net spin free. The atoms were held in that search, so it can miss a state that is lower only once they have moved. For the states that count it found none more than 0.03 eV lower.", "With r²SCAN, VASP also relaxed the states that are stable or nearly so in a larger supercell, of 144 atoms whose images lie 12.7 Å apart, and corrected them likewise. That changed their energies by −0.09 eV at +1 and +0.03 eV at −1. DD-RSH-CAM wasn't run in that cell, and its energies at those charges are given the same changes. Any other charge takes the change of the nearest one that was repeated.", "As the Fermi level rises through the gap, the defect's charge goes from +1 to −1. (+1/−1) lies 2.14 eV above the valence-band top and 4.49 eV below the conduction-band bottom. It takes more than one electron at once (negative U), and there the charge 0 lies 0.64 eV higher.", "Counting from the valence-band top, the study from r²SCAN's energies, in HSE06's gap of 5.7 eV, has (+1/−1) at 1.36 eV. That puts (+1/−1) 4.35 eV below HSE06's conduction-band bottom.", "At a charge of −1, it has 8 O at 2.26 to 2.45 Å, where Zr had 8 O at 2.06 to 2.42 Å. At a charge of +1, it has 8 O at 2.25 to 2.48 Å, where Zr had 8 O at 2.06 to 2.42 Å, and one O atom has moved 1.1 Å towards the defect's site, and two O have formed a bond of 1.42 Å.", "The defect's own relaxation in DD-RSH-CAM gained 0.15 eV at +1, 0.19 eV at 0 and 0.05 eV at −1."]}, "run_times": ["HSE06 single point, with a search for lower states, in our DFT code (60 atoms): 186 s on 8 vCPUs (AMD EPYC).", "HSE06 relaxation, with a search for lower states, in our DFT code, 2 runs (60 atoms): 112 to 898 s each on 8 vCPUs (AMD EPYC, Intel Xeon).", "HSE06 band edges of the host in our DFT code (6 atoms): 7 s on 16 vCPUs (AMD EPYC).", "HSE06 relaxation of the host's own cell in our DFT code (6 atoms): 18 s on 8 vCPUs (AMD EPYC).", "HSE06 band edges of the host in our DFT code (6 atoms): 16 s on 8 vCPUs (AMD EPYC).", "HSE06 relaxation, with a search for lower states, in our DFT code, 2 runs (60 atoms): 17 to 18 s each on one H200.", "DD-RSH-CAM single point, with a search for lower states, in our DFT code (60 atoms): 276 s on 8 vCPUs (AMD EPYC).", "DD-RSH-CAM relaxation, with a search for lower states, in our DFT code, 2 runs (60 atoms): 160 to 795 s each on 8 vCPUs (AMD EPYC, Intel Xeon).", "DD-RSH-CAM band edges of the host in our DFT code (6 atoms): 8 s on 16 vCPUs (AMD EPYC).", "DD-RSH-CAM relaxation of the host's own cell in our DFT code (6 atoms): 31 s on 8 vCPUs (Intel Xeon).", "DD-RSH-CAM band edges of the host in our DFT code (6 atoms): 13 s on 8 vCPUs (AMD EPYC).", "DD-RSH-CAM relaxation, with a search for lower states, in our DFT code, 3 runs (60 atoms): 23 to 39 s each on one H200.", "HSE06 single point of a reference in our DFT code, 2 runs (2 atoms): 27 to 41 s each on 8 vCPUs (AMD EPYC).", "r²SCAN single point, with a search for lower states, in our DFT code, 3 runs (60 atoms): 26 to 44 s each on 8 vCPUs (AMD EPYC, Intel Xeon).", "r²SCAN single point of a reference in our DFT code, 2 runs (2 atoms): 6 to 8 s each on 8 vCPUs (AMD EPYC)."]}